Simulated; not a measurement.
{"formula": "K3SmTb2Te6", "space_group": "C2/m", "property": "effective masses", "method": {"name": "r²SCAN+rVV10 without spin–orbit coupling or phonons, as the bare bands' conductivity masses, averaged over each edge's carriers at 300 K", "program": "Our DFT code and BoltzTraP2 26.3.1", "known_error": "We have no test with 4f electrons in the core, and in our tests against HSE06 with spin–orbit coupling, r²SCAN's mean masses were 8% off for the electrons of 12 semiconductors and 13% off for the holes of nine, which were mostly too light."}, "notes": ["A carrier's mass is the harmonic mean over directions.", "The distance to the next band is the least at one k-point, among the states within 0.1 eV of the edge.", "Spin–orbit coupling on its heavy atoms can change the masses markedly.", "Real 4f levels, which are left out, can lie within the gap, and then take the place of a band edge.", "Coordinates of k are in the reciprocal axes of the conventional cell.", "The remaining notes are on the crystal's structure and ground state.", "Sm and Tb are calculated as trivalent, with their 4f electrons held in the core, so those moments and levels are left out. Their PAW files are pslibrary's, regenerated with an added f projector that was set by agreement with VASP.", "Sm's empty 4f level may really lie below the conduction band, and narrow the gap.", "The gap in r²SCAN+rVV10 is typically 20 to 30% too narrow, by our tests.", "With spin–orbit coupling a gap in r²SCAN+rVV10 is usually too narrow, so it needn't be nearer the real one than the gap without.", "The ground state's values with spin–orbit coupling are our DFT code's without it, plus the changes that VASP finds in r²SCAN, since our DFT code can't add it with our PAW files that hold 4f electrons in the core."], "caution": "The crystal's structure or ground state is in some doubt; see the notes after the results.", "values": {"electron_mass_mₑ": 0.48, "electron_masses_by_direction_mₑ": {"along b": 0.41, "along a": 0.41, "normal to the ab plane": 0.72}, "electron_density_of_states_mass_mₑ": 1.3, "effective_density_of_conduction_states_at_300_K_per_cm3": 3.8e+19, "conduction_bottom_at": "zone-boundary point k = (0.5, 0.5, −0.5)", "distance_to_the_next_conduction_band_eV": 0.24, "hole_mass_mₑ": 0.52, "hole_masses_by_direction_mₑ": {"along b": 0.38, "along a": 0.38, "normal to the ab plane": 2.1}, "hole_density_of_states_mass_mₑ": 1.0, "effective_density_of_valence_states_at_300_K_per_cm3": 2.5e+19, "valence_top_at": "Γ", "distance_to_the_next_valence_band_eV": 0.0}, "structure": {"cell": {"a": 7.775, "b": 13.468, "c": 8.508, "beta": 107.74}, "sites": [["K", "2a", 0, 0, 0], ["K", "4g", 0, 0.3346, 0], ["Sm", "2d", 0, 0.5, 0.5], ["Tb", "4h", 0, 0.1668, 0.5], ["Te", "4i", 0.234, 0, 0.7132], ["Te", "8j", 0.2397, 0.3315, 0.7136]], "relaxed_in": "r²SCAN+rVV10", "starting_structure": "a calculated one from the Alexandria database"}, "ground_state": {"method": "r²SCAN+rVV10", "program": "our DFT code", "energy_above_hull_meV_per_atom": 0, "magnetic_order_without_4f_moments": "none"}, "notes_on_the_results": {"notes": ["Two bands meet at the valence top, to within 5 meV.", "The remaining notes are on the crystal's structure and ground state.", "The ground state's band edges weren't searched for again with spin–orbit coupling, so its gap with that may be too wide."]}, "run_times": {"this_property": ["Our DFT code, r²SCAN+rVV10 single point with band energies, 6 runs (12 atoms, 3×3×3 k-mesh): from 20 s (bands at 180 k-points) to 39 s (bands at 320 k-points) on 16 vCPUs (Intel Xeon), summing to 3.1 min.", "BoltzTraP2, band interpolation and Boltzmann transport (12 atoms, 6 bands, 729 irreducible k-points): 33 s on 4 vCPUs (AMD EPYC).", "Together these used 52 vCPU-minutes."]}}